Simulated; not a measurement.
{"formula": "LaCo8P5", "space_group": "Pmmn", "property": "Bader charges", "method": {"name": "r²SCAN, with Bader's analysis of the density", "program": "our DFT code", "known_error": "In our tests on over 100 crystals, our DFT code's and VASP's mean charges of an element differed by 0.01 e in the median, and by about 0.3 e at most, in perchlorates, where our DFT code's match a calculation with all the electrons."}, "notes": ["Sites are numbered by element in the order of the structure's list, and are given only where an element's atoms differ by 0.05 e or more.", "A Bader charge is not an oxidation state: in a salt it's usually smaller, and in an alloy it also counts how the atoms share the space.", "Our own script averages the atoms' charges, and gives any maximum of the density on a bond between two like atoms of a non-metal or metalloid to those atoms.", "Electrons between the atoms, as in an electride, count as an atom's unless the density has a maximum there.", "The remaining notes are on the crystal's structure and ground state.", "r²SCAN puts the magnetic metals Cr, Fe and Co too low in energy beside many of their compounds, so one that has been made can seem unstable, most of all where that element is among its competing phases.", "r²SCAN can give a metal moments that are too large, or that the real one lacks, and can choose the wrong order."], "structure": {"origin_choice": 2, "cell": {"a": 3.585, "b": 10.375, "c": 9.219}, "sites": [["La", "2a", 0.25, 0.25, 0.1756], ["Co", "2a", 0.25, 0.25, 0.8437], ["Co", "2b", 0.25, 0.75, 0.5438], ["Co", "4e", 0.25, 0.0064, 0.8901], ["Co", "4e", 0.25, 0.0817, 0.4812], ["Co", "4e", 0.25, 0.6048, 0.3029], ["P", "2a", 0.25, 0.25, 0.6107], ["P", "4e", 0.25, 0.5592, 0.6607], ["P", "4e", 0.25, 0.6306, 0.0672]], "relaxed_in": "r²SCAN", "starting_structure": "a measured one from the Crystallography Open Database"}, "values": {"mean_charges_e": {"La": 1.54, "Co": 0.18, "P": -0.59}, "charges_of_unlike_sites_e": {"Co1": 0.11, "Co2": 0.11, "Co3": 0.12, "Co4": 0.06, "Co5": 0.42, "P1": -0.46, "P2": -0.66, "P3": -0.6}, "mean_basin_volumes_Å3": {"La": 19.4, "Co": 10.3, "P": 14.0}}, "ground_state": {"method": "r²SCAN", "program": "our DFT code", "energy_above_hull_meV_per_atom": 13, "magnetic_order": "antiferromagnetic"}, "run_times": {"this_property": ["Our DFT code, r²SCAN single point with Bader charges (56 atoms, 132 k-points, spin-polarised): 11 min on 16 vCPUs (AMD EPYC)."]}}